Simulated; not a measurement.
{"formula": "C12H10BiBr3N2", "space_group": "P-1", "property": "spin–orbit splittings at the band edges", "method": {"name": "r²SCAN with spin–orbit coupling", "program": "dft", "known_error": "In our tests on 11 semiconductors with no atom heavier than tellurium, r²SCAN's split-off energies were typically 5% under the measured ones (in Carrier and Wei, arXiv:cond-mat/0403409), while its gaps are usually too narrow, and its spin splittings have had only one test against measurement (Sakano et al., arXiv:1205.3005)."}, "notes": ["The bands, and so the gap, were made self-consistent with spin–orbit coupling, with no atom moved.", "The crystal has an inversion, which with time reversal keeps every level twofold, so no band's spins are split.", "Coordinates of k are in the reciprocal axes of the conventional cell."], "caution": "The crystal's structure or ground state is in some doubt; see the notes after the results.", "structure": {"cell": {"a": 9.042, "b": 9.17, "c": 10.034, "alpha": 77.6, "beta": 65.06, "gamma": 75.39}, "sites": [["N", "2i", 0.0991, 0.1455, 0.2057], ["N", "2i", 0.2596, 0.227, 0.7429], ["H", "2i", 0.0568, 0.6744, 0.8584], ["H", "2i", 0.0992, 0.5201, 0.1286], ["H", "2i", 0.1686, 0.3913, 0.606], ["H", "2i", 0.2646, 0.98, 0.2729], ["H", "2i", 0.3203, 0.5834, 0.6027], ["H", "2i", 0.3292, 0.5835, 0.1434], ["H", "2i", 0.3654, 0.0767, 0.8777], ["H", "2i", 0.4314, 0.1573, 0.2685], ["H", "2i", 0.472, 0.7476, 0.1162], ["H", "2i", 0.509, 0.338, 0.3131], ["C", "2i", 0.0531, 0.2938, 0.1674], ["C", "2i", 0.14, 0.4011, 0.1606], ["C", "2i", 0.2336, 0.1005, 0.2395], ["C", "2i", 0.2493, 0.3655, 0.6664], ["C", "2i", 0.2793, 0.3564, 0.1979], ["C", "2i", 0.3258, 0.2009, 0.2374], ["C", "2i", 0.3346, 0.4719, 0.6647], ["C", "2i", 0.3599, 0.1901, 0.8175], ["C", "2i", 0.3654, 0.4715, 0.1953], ["C", "2i", 0.4376, 0.4362, 0.744], ["C", "2i", 0.4503, 0.2893, 0.8205], ["C", "2i", 0.4775, 0.4488, 0.2564], ["Bi", "2i", 0.0812, 0.0422, 0.7582], ["Br", "2i", 0.0534, 0.7502, 0.4162], ["Br", "2i", 0.2061, 0.8257, 0.978], ["Br", "2i", 0.3334, 0.8928, 0.5422]], "relaxed_in": "r²SCAN+rVV10", "starting_structure": "a measured one from the Crystallography Open Database"}, "values": {"r²SCAN_gap_without_the_coupling_eV": 2.32, "r²SCAN_gap_with_the_coupling_eV": 2.26, "valence_top_at": "zone-boundary point k = (0.5, 0, 0.5)", "conduction_bottom_at": "near k = (0.12, 0.13, −0.37)", "valence_spin_splitting_meV": 0, "valence_spin_splitting_coefficient_α_eV_Å": 0, "conduction_spin_splitting_meV": 0, "conduction_spin_splitting_coefficient_α_eV_Å": 0}, "ground_state": {"method": "r²SCAN+rVV10", "program": "dft", "energy_above_hull_meV_per_atom": 207, "magnetic_order": "none"}, "notes_on_the_results": {"notes": ["Without the coupling, neither edge is a threefold level that lies clear of the other bands, so no split-off energy is given.", "The remaining notes are on the crystal's structure and ground state.", "Spin–orbit coupling narrows the gap in r²SCAN+rVV10 little, if at all. In our tests on such compounds of Pb, Bi or Po, that gap was typically 20 to 30% narrower than HSE06's, which may itself be too wide."]}, "run_times": {"this_property": ["r²SCAN single point, 2 runs (56 atoms): 13 s (18 k-points) and 24 s (60 k-points) on 16 vCPUs (AMD EPYC).", "r²SCAN single point with band energies, 4 runs (56 atoms, 18 k-points): from 18 s (bands at 15 k-points) to 30 s (bands at 70 k-points) on 16 vCPUs (AMD EPYC), summing to 97 s.", "r²SCAN+SOC single point with band energies (56 atoms, 18 k-points, with a search for the band edges over many further k-points): 56 s on 16 vCPUs (AMD EPYC).", "Together these used 51 vCPU-minutes."]}}